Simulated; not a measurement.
{"formula": "Re3As7", "space_group": "Im-3m", "property": "Bader charges", "method": {"name": "r²SCAN, with Bader's analysis of the density", "program": "our DFT code", "known_error": "In our tests on over 100 crystals, our DFT code's and VASP's mean charges of an element differed by 0.01 e in the median, and by about 0.3 e at most, in perchlorates, where our DFT code's match a calculation with all the electrons."}, "notes": ["Sites are numbered by element in the order of the structure's list, and are given only where an element's atoms differ by 0.05 e or more.", "A Bader charge is not an oxidation state: in a salt it's usually smaller, and in an alloy it also counts how the atoms share the space.", "Our own script averages the atoms' charges, and gives any maximum of the density on a bond between two like atoms of a non-metal or metalloid to those atoms.", "Electrons between the atoms, as in an electride, count as an atom's unless the density has a maximum there.", "The values leave out spin–orbit coupling."], "values": {"mean_charges_e": {"Re": 0.34, "As": -0.15}, "charges_of_unlike_sites_e": {"As1": -0.28, "As2": -0.04}, "mean_basin_volumes_Å3": {"Re": 15.5, "As": 17.6}}, "structure": {"cell": {"a": 8.794}, "sites": [["Re", "12e", 0.3407, 0, 0], ["As", "12d", 0.25, 0, 0.5], ["As", "16f", 0.1659, 0.1659, 0.1659]], "relaxed_in": "r²SCAN", "starting_structure": "a measured one from the Crystallography Open Database"}, "ground_state": {"method": "r²SCAN", "program": "our DFT code", "energy_above_hull_meV_per_atom": 29, "magnetic_order": "none"}, "run_times": {"this_property": ["Our DFT code, r²SCAN single point with Bader charges (20 atoms, 7×7×7 k-mesh): 75 s on 4 vCPUs (AMD EPYC)."]}}